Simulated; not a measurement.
{"formula": "Sc5TiZn4", "space_group": "P4/mmm", "property": "plasma frequency and Fermi velocity", "method": {"name": "r²SCAN", "program": "The DFT code and BoltzTraP2 26.3.1", "known_error": "In our tests on 28 metals, its plasma frequencies missed the measured ones by 13% in the median and were mostly too high, most of all in the magnets Fe and FeSn, at 1.7 and 2.6 times the measured."}, "notes": ["BoltzTraP2 interpolated the bands from 2658 irreducible k-points. The sums over the Fermi surface are at 300 K, without spin–orbit coupling. The plasma frequency is Drude's, unscreened. All electrons are taken to have one mean free path λ, which isn't calculated. Correlations that make electrons heavier are left out.", "These are the figures of the magnetic order that is given, and can change much with that order.", "The remaining notes are on the crystal's structure and ground state.", "r²SCAN can give a metal moments that are too large, or that the real one lacks, and can choose the wrong order."], "values": {"plasma_frequency_eV": 2.66, "rms_fermi_velocity_1e5_m_per_s": 2.79, "resistivity_times_mean_free_path_1e-16_ohm_m2": 20.9, "lowest_plasma_frequency_eV": 1.46, "highest_plasma_frequency_eV": 3.09, "resistivity_times_mean_free_path_along_best_axis_1e-16_ohm_m2": 15.9, "resistivity_times_mean_free_path_along_worst_axis_1e-16_ohm_m2": 56.9}, "structure": {"cell": {"a": 3.293, "c": 17.582}, "sites": [["Sc", "1a", 0, 0, 0], ["Sc", "2g", 0, 0, 0.1918], ["Sc", "2g", 0, 0, 0.3869], ["Ti", "1d", 0.5, 0.5, 0.5], ["Zn", "2h", 0.5, 0.5, 0.0956], ["Zn", "2h", 0.5, 0.5, 0.29]], "relaxed_in": "r²SCAN", "starting_structure": "a calculated one from the Alexandria database"}, "ground_state": {"method": "r²SCAN", "program": "dft", "energy_above_hull_meV_per_atom": 32, "magnetic_order": "antiferromagnetic"}, "notes_on_the_results": {"notes": ["The plasma frequency is 3.09 eV in the ab plane and 1.46 along c, with a root mean square of 2.66. On their own k-mesh, these sums have 0.66 states per eV and atom at the Fermi level.", "The resistivity times λ is 15.9 × 10⁻¹⁶ Ω m² in the ab plane and 56.9 along c, with a harmonic mean of 20.9."]}, "run_times": {"this_property": ["r²SCAN single point with band energies, 16 runs (20 atoms, 256 k-points, spin-polarised): from 28 s (bands at 72 k-points) to 4.1 min (bands at 501 k-points) on 16 vCPUs, summing to 32 min.", "BoltzTraP2, band interpolation and Boltzmann transport, 6 runs (20 atoms, 32 bands): from 4 s (30 irreducible k-points) to 74 s (2,658 irreducible k-points) on 4 vCPUs (AMD EPYC), summing to 1.8 min.", "Together these used 8.8 vCPU-hours."]}}